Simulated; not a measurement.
{"formula": "Sr2Bi2O5", "space_group": "Pnma", "property": "relaxed structure and ground state", "method": {"name": "r²SCAN+rVV10", "program": "dft", "spin_orbit_shift_from": {"band gap": "r²SCAN+rVV10+SOC", "formation energy": "r²SCAN+rVV10+SOC"}, "in_general": "The crystal is relaxed with density functional theory in a plane-wave PAW code, using r²SCAN+rVV10, with spin. That is r²SCAN, a meta-GGA functional, with the nonlocal rVV10 term for dispersion forces. DFT starts from a learned potential's guess (PET-MAD or PET-OMat) where that lies near the starting structure, and from the starting structure too where the guess goes far. A few collinear magnetic orders are tried wherever a moment survives, and the relaxation keeps the starting symmetry unless such an order lowers it. All this is at 0 K, for perfectly ordered crystals, without zero-point energy, spin–orbit coupling or a Hubbard U.", "caveats": ["It has also been described in Cmcm. This is the ordered structure in its subgroup Pnma."]}, "structure": {"cell": {"a": 14.194, "b": 6.168, "c": 7.621}, "sites": [["Sr", "4c", 0.0539, 0.25, 0.1232], ["Sr", "4c", 0.0656, 0.25, 0.6267], ["Bi", "4c", 0.3069, 0.25, 0.3669], ["Bi", "4c", 0.3136, 0.25, 0.8853], ["O", "4c", 0.2558, 0.25, 0.6279], ["O", "8d", 0.0876, 0.5097, 0.3677], ["O", "8d", 0.0936, 0.5107, 0.8817]], "relaxed_in": "r²SCAN+rVV10", "starting_structure": "a calculated one from the Materials Project", "before_relaxation": {"space_group": "Pnma", "cell": {"a": 14.326, "b": 6.208, "c": 7.675}, "sites": [["Sr", "4c", 0.0527, 0.25, 0.123], ["Sr", "4c", 0.0654, 0.25, 0.6266], ["Bi", "4c", 0.3068, 0.25, 0.3675], ["Bi", "4c", 0.314, 0.25, 0.884], ["O", "4c", 0.2551, 0.25, 0.6278], ["O", "8d", 0.0874, 0.5091, 0.3671], ["O", "8d", 0.0938, 0.5101, 0.882]]}}, "values": {"volume_Å3_per_atom": 18.53, "density_g_per_cm3": 6.7, "formation_energy_eV_per_atom": -2.176, "cohesive_energy_eV_per_atom": 4.76, "band_gap_eV": 2.62, "least_direct_gap_eV": 2.67, "formation_energy_with_spin_orbit_eV_per_atom": -2.103, "band_gap_with_spin_orbit_eV": 2.57, "magnetic_order": "none"}, "notes_on_the_results": {"notes": ["Relaxed Sr₂Bi₂O₅: space group Pnma, 36 atoms in the primitive cell, 18.53 Å³ per atom, 6.70 g/cm³", "Neighbours: Sr1 has 6 O (2 at 2.50, 2 at 2.51 and 2 at 2.56 Å) [distorted SrO₆ trigonal prism]. Sr2 has 7 O at 2.55 to 2.70 Å. Bi1 and Bi2 have 3 O at 2.04 to 2.13 Å [BiO₃ trigonal pyramid]. O1 has 2 Bi at 2.12 and 2.13 Å (137° apart) and 1 Sr at 2.70 Å. O2 and O3 have 1 Bi at 2.04 to 2.05 Å and 3 Sr at 2.50 to 2.63 Å. The shortest Sr–Bi distance is 3.51 Å, Bi–Bi 3.53 Å and Sr–Sr 3.79 Å.", "Formation energy: −2.176 eV per atom, from fcc Sr (space group Fm-3m, ferromagnetic in r²SCAN+rVV10, unlike the real metal; the moments lower it by about 8 meV per atom), rhombohedral Bi (space group R-3m) and O₂ molecules.", "Magnetism: no moments survive from a start with parallel spins.", "Band gap (r²SCAN+rVV10): 2.62 eV, indirect, from Γ to a point near k = (0, 0.28, 0). At their nearest, the two edges' k-points lie 0.28 Å⁻¹ apart. The least direct gap is 2.67 eV, at a point near k = (0, 0.21, 0). Here k is in the reciprocal axes of the conventional cell.", "Band gap in r²SCAN+rVV10, with spin–orbit coupling: 2.57 eV, against 2.62 eV without it. With it the least direct gap is 2.62 eV.", "In r²SCAN+rVV10 the coupling raises the formation energy by 0.073 eV per atom, to −2.103."]}, "run_times": {"this_calculation": ["The learned potential PET-MAD, first guess at the structure, which DFT may not use (36 atoms): 17 s on 4 vCPUs (Intel Xeon).", "r²SCAN+rVV10 single point, 2 runs (36 atoms): 16 s (60 k-points) and 17 s (18 k-points, spin-polarised) on 16 vCPUs (AMD EPYC).", "r²SCAN+rVV10 single point (36 atoms, 12 k-points): 15 s on 4 vCPUs (AMD EPYC).", "r²SCAN+rVV10 relaxation (36 atoms, 18 k-points, 6 steps): 13 s on 16 vCPUs (AMD EPYC).", "r²SCAN+rVV10 single point with band energies, 3 runs (36 atoms, 18 k-points): from 8 s (bands at 7 k-points) to 42 s (bands at 18 k-points) on 16 vCPUs (AMD EPYC), summing to 67 s.", "r²SCAN+rVV10+SOC single point with band energies (36 atoms, 12 k-points, bands at 14 k-points): 61 s on 16 vCPUs (AMD EPYC).", "Together these used 49 vCPU-minutes."]}}